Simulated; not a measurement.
{"formula": "RbMgUCl6", "space_group": "P-31c", "property": "refractive index and optical absorption", "method": {"name": "r²SCAN+U by independent particles, moved to HSE06's gap, without excitons, local fields, phonons or spin–orbit coupling", "program": "dft", "known_error": "We have no test on magnets, and in our tests on 54 other crystals with direct gaps over 1.2 eV, it missed the refractive index measured below the gap by 3% on average."}, "notes": ["In a magnet one shift for all transitions is crude, and those within an ion's own shell, which colour many such crystals, are missing. With uranium, spin–orbit coupling could lower the edge by anything from almost nothing to about 1.2 eV, and no value from this spectrum is corrected for that. If p, d or f levels of uranium form a band edge, spin–orbit coupling mixes them, which can brighten a weak or forbidden transition, though not one that parity forbids. r²SCAN+U misplaces the f levels of uranium, so the transitions from or to them are unreliable.", "Spin–orbit coupling, which is left out, splits a partly filled f shell, and may change the gap and this spectrum markedly.", "The onsets share the error of HSE06's gap. We have no test on such magnets, and in our tests on four magnetic dioxides of actinides HSE06 missed the measured gap by 0.3 eV on average.", "Coordinates of k are in the reciprocal axes of the conventional cell.", "The remaining notes are on the crystal's structure and ground state.", "The ground state's moments on uranium are the spins alone, without the orbital moments that spin–orbit coupling brings. The real moments on uranium, and their order, may be quite different, or they may vanish.", "In our tests on UO₂, CeO₂ and CeF₃, the gap in r²SCAN+U was about 1 to 3 eV too narrow (against the measured gaps in Chen and Kaltsoyannis, J. Phys. Chem. C 126, 11426, 2022; Lukens et al., Chemical Science, 2023; and Itoh et al., Journal of Luminescence, 2009).", "With spin–orbit coupling a gap in r²SCAN+U is usually too narrow, so it needn't be nearer the real one than the gap without.", "r²SCAN+U can choose the wrong magnetic order, or give one to a crystal that really has none."], "caution": "The crystal's structure or ground state is in some doubt; see the notes after the results.", "structure": {"cell": {"a": 6.939, "c": 14.219}, "sites": [["Rb", "2b", 0, 0, 0], ["Mg", "2c", "1/3", "2/3", 0.25], ["U", "2d", "2/3", "1/3", 0.25], ["Cl", "12i", 0.0275, 0.3843, 0.1458]], "relaxed_in": "r²SCAN+U (U = 1 eV on uranium)", "starting_structure": "a calculated one from the Alexandria database"}, "values": {"refractive_index_at_long_wavelengths": 1.65, "electronic_permittivity": 2.72, "refractive_index_at_589_nm": 1.68, "refractive_index_at_589_nm_by_polarisation": {"across c": 1.7, "along c": 1.66}, "birefringence_at_long_wavelengths": 0.029, "birefringence_at_589_nm": 0.035, "abbe_number": 22, "onset_of_direct_absorption_at_1_per_μm_eV": 3.21, "onset_above_band_gap_eV": 0.0, "onset_of_direct_absorption_at_10_per_μm_eV": 3.53, "direct_absorption_at_589_nm_per_μm": 0, "efficiency_of_an_ideal_solar_cell_0.5_μm_thick_by_direct_absorption_percent": 2.7}, "ground_state": {"method": "r²SCAN+U", "program": "dft", "energy_above_hull_meV_per_atom": 41, "magnetic_order": "ferromagnetic", "kind_of_order_is_decided_in_this_method": false}, "notes_on_the_results": {"notes": ["Every transition is moved up by 0.64 eV, which makes the least direct gap 3.21 eV, as in HSE06. That is also its band gap.", "The transition across r²SCAN+U's least direct gap, at a point near k = (0.67, −0.33, 0.11), is weak: its Kane energy 2|p|²/m is 0.08 eV, as a mean over polarisations (0.11 across c and 0.00 along c). Several states lie at each end, and the Kane energy is summed over those at one end. No transition at that point up to 3.0 eV higher has a mean Kane energy of 1 eV.", "Up to 10 eV, the mean ε₂, smoothed by 0.1 eV, has a peak of 0.79 at 3.6 eV.", "The remaining notes are on the crystal's structure and ground state.", "The magnetic order is undecided, since the lowest states are too close to rank with confidence."]}, "run_times": {"this_property": ["HSE06 single point with band energies (18 atoms, 18 k-points, bands at 5 k-points, spin-polarised): 8.6 min on 16 vCPUs (Intel Xeon).", "HSE06 single point with band energies (18 atoms, 18 k-points, bands at 5 k-points, spin-polarised): 4.4 min on 32 vCPUs (Intel Xeon).", "PBEsol+U single point, 8 runs (18 atoms, 9 k-points, spin-polarised): 19 s to 5.7 min each on 4 vCPUs, summing to 22 min.", "PBEsol+U search for the lowest filling of the orbitals (18 atoms, 9 k-points, spin-polarised, light settings): 3.2 min on 4 vCPUs (AMD EPYC).", "r²SCAN+U single point with independent-particle optics, 2 runs (18 atoms, 75 k-points, spin-polarised): 49 s (1 k-point for the optics, 66 empty bands) and 7.0 min (126 empty bands, k·p interpolation between the k-points) on 16 vCPUs (Intel Xeon).", "Together these used 8.4 vCPU-hours."]}}